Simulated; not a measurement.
{"material": "Sr(111) on HfN(001) (rock salt structure)", "family": "metal films on conducting carbides and nitrides", "design": {"metal": "Sr(111)", "substrate": "HfN(001)"}, "interface": "Sr(111) on HfN(001) (rock salt structure)", "metal_structure": "fcc", "model": "A clean film on a clean face, at 0 K. It is strained to a common cell with at least six of its atoms to a layer, and never to a smaller one or a multiple of that, even where the two lattices match, so it usually meets the face at many different sites. The work of adhesion is the work to part them, or twice the metal's surface energy if that is less. The contact angle follows from it by the Young–Dupré equation.", "method": "r²SCAN+rVV10 with PAW at 450 eV, in the DFT code. The learned potential PET-MAD searched for the face's reconstruction and the film's placing, and DFT relaxed the lowest that it found, with the ceramic's lower half held and the film's outer layers rigid. There is no dipole correction. Each material's crystal and surface energy, and an insulator's band edges, were calculated once beforehand, and aren't among this design's timed runs.", "check_against_measurements": {"summary": "The work of adhesion was compared with published wetting, mostly read at second hand (Samsonov 1980, Xiao 1996, Nicholas 1998, Frage 2002, and others). Nearly all is of liquid drops, whose works were divided by 0.78, the median ratio of the liquids' measured tensions to the calculated surface energies. Only six pairs on these crystals were scored, too few for a verdict. Changes between Ag, Cu, Co and Ni on TiN were 0.89 J/m² off, against 1.68 for predicting none. The one change of substrate was 2.7 J/m² off, against a single doubtful angle for Co on ZrN, so the least change is supported only for a change of metal. On TiN and TiC, Ag, Cu, Co and Sn came out 0.5 to 1.2 J/m² too high. Pairs that reacted in the laboratory or were disputed were left out, though some are allowed here, such as Co on TiC. The angle was not scored, and the height is unchecked. Those six are all on the rock salt structure. Two that were found later, Cu on Mo₂C and Ag on Ti₂SnC, were missed by 0.1 and 0.2 J/m². The second was calculated to wet fully, so its value is just twice silver's surface energy. The other structures are unchecked, as are films of Sb, Bi and compounds.", "properties": {"work of adhesion": {"bar": "missed, with an error in a change of 1.30 J/m² where at most 0.45 was allowed, on 4 independent changes where 8 were needed", "least_change_taken_as_resolved": "1.5 J/m²"}}}, "caution": "Some of these results are doubtful; see the notes after them.", "work_of_adhesion_J_per_m2": 0.86, "work_to_part_J_per_m2": 1.07, "work_to_part_before_sides_relax_J_per_m2": 1.48, "work_to_part_by_PET_MAD_J_per_m2": 0.63, "given_back_as_sides_relax_J_per_m2": {"film": 0.28, "ceramic": 0.12}, "contact_angle_degrees": 0, "metal_surface_energy_J_per_m2": 0.43, "ceramic_surface_energy_mean_of_both_faces_J_per_m2": 2.04, "first_layer_above_highest_ceramic_atom_angstrom": 2.89, "first_layer_to_nearest_ceramic_atom": {"Sr–N": {"least_angstrom": 2.86, "mean_angstrom": 2.93, "film_atoms": 7, "film_atoms_near_the_least": 7, "near_means_within_angstrom": 0.35}, "Sr–Hf": {"least_angstrom": 3.45, "mean_angstrom": 3.56, "film_atoms": 7, "film_atoms_near_the_least": 7, "near_means_within_angstrom": 0.35}}, "in_the_top_angstrom_of_a_cell_of_the_bare_face": "1 N and 1 Hf", "area_angstrom2": 112.1, "film_principal_strains": [0.0527, -0.045], "angle_as_laid_between_film_shortest_in_plane_bond_and_face_shortest_repeat_degrees": 12.5, "k_mesh": [6, 1, 1], "structure_relaxed_by_PET_MAD": {"cell_angstrom": [[3.193, 3.193, 0.0], [-19.156, 15.963, 0.0], [0.0, 0.0, 31.466]], "elements": ["N", "N", "N", "N", "N", "N", "N", "N", "N", "N", "N", "Hf", "Hf", "Hf", "Hf", "Hf", "Hf", "Hf", "Hf", "Hf", "Hf", "Hf", "N", "N", "N", "N", "N", "N", "N", "N", "N", "N", "N", "Hf", "Hf", "Hf", "Hf", "Hf", "Hf", "Hf", "Hf", "Hf", "Hf", "Hf", "N", "N", "N", "N", "N", "N", "N", "N", "N", "N", "N", "Hf", "Hf", "Hf", "Hf", "Hf", "Hf", "Hf", "Hf", "Hf", "Hf", "Hf", "N", "N", "N", "N", "N", "N", "N", "N", "N", "N", "N", "Hf", "Hf", "Hf", "Hf", "Hf", "Hf", "Hf", "Hf", "Hf", "Hf", "Hf", "Sr", "Sr", "Sr", "Sr", "Sr", "Sr", "Sr", "Sr", "Sr", "Sr", "Sr", "Sr", "Sr", "Sr", "Sr", "Sr", "Sr", "Sr", "Sr", "Sr", "Sr", "Sr", "Sr", "Sr", "Sr", "Sr", "Sr", "Sr"], "positions_angstrom": [[-14.367, 17.559, 5.5], [-11.174, 14.366, 5.5], [-14.367, 14.366, 5.5], [-7.982, 11.174, 5.5], [-11.174, 11.174, 5.5], [-4.789, 7.981, 5.5], [-7.982, 7.981, 5.5], [-1.596, 4.788, 5.5], [-4.789, 4.788, 5.5], [-17.559, 17.559, 5.5], [-1.596, 1.596, 5.5], [-15.963, 15.963, 5.663], [-12.77, 12.77, 5.663], [-12.77, 15.963, 5.663], [-9.578, 9.578, 5.663], [-9.578, 12.77, 5.663], [-6.385, 6.385, 5.663], [-6.385, 9.578, 5.663], [-3.192, 3.192, 5.663], [-3.192, 6.385, 5.663], [-15.963, 19.155, 5.663], [0.0, 3.192, 5.663], [-15.963, 15.963, 7.816], [-12.77, 12.77, 7.816], [-12.77, 15.963, 7.816], [-9.578, 9.578, 7.816], [-9.578, 12.77, 7.816], [-6.385, 6.385, 7.816], [-6.385, 9.578, 7.816], [-3.193, 3.193, 7.816], [-3.193, 6.385, 7.816], [0.0, 0.0, 7.816], [0.0, 3.193, 7.816], [-14.367, 17.559, 7.816], [-11.174, 14.367, 7.816], [-14.367, 14.367, 7.816], [-7.982, 11.174, 7.816], [-11.174, 11.174, 7.816], [-4.789, 7.982, 7.816], [-7.982, 7.982, 7.816], [-1.596, 4.789, 7.816], [-4.789, 4.789, 7.816], [1.596, 1.596, 7.816], [-1.596, 1.596, 7.816], [-14.367, 17.561, 10.14], [-11.171, 14.368, 10.156], [-14.366, 14.37, 10.124], [-7.981, 11.178, 10.14], [-11.175, 11.179, 10.166], [-4.788, 7.984, 10.156], [-7.98, 7.984, 10.164], [-1.59, 4.786, 10.161], [-4.784, 4.79, 10.124], [1.598, 1.598, 10.138], [-1.594, 1.597, 10.165], [-15.967, 15.966, 10.064], [-12.768, 12.768, 10.084], [-12.766, 15.961, 10.048], [-9.58, 9.582, 10.058], [-9.585, 12.778, 10.086], [-6.392, 6.393, 10.084], [-6.383, 9.576, 10.086], [-3.182, 3.183, 10.084], [-3.191, 6.386, 10.054], [-0.006, 0.007, 10.052], [-0.001, 3.194, 10.085], [-15.962, 15.963, 12.4], [-12.793, 12.798, 12.385], [-12.772, 15.969, 12.304], [-9.578, 9.582, 12.304], [-9.568, 12.763, 12.395], [-6.366, 6.369, 12.386], [-6.4, 9.595, 12.389], [-3.198, 3.202, 12.393], [-3.184, 6.383, 12.308], [3.201, 3.186, 12.3], [0.027, 3.168, 12.391], [-14.366, 17.555, 12.296], [-11.184, 14.377, 12.352], [-14.38, 14.38, 12.264], [-7.986, 11.178, 12.292], [-11.178, 11.178, 12.365], [-4.784, 7.976, 12.354], [-7.985, 7.985, 12.364], [-1.591, 4.785, 12.354], [-4.782, 4.783, 12.262], [1.606, 1.585, 12.29], [-1.584, 1.584, 12.37], [3.506, 6.057, 15.341], [-12.806, 19.138, 15.261], [-2.932, 9.3, 15.228], [-0.222, 6.597, 15.259], [-6.232, 15.799, 15.32], [-6.621, 9.799, 15.321], [-9.969, 16.347, 15.238], [1.075, 5.264, 18.997], [-13.983, 20.313, 19.088], [-4.02, 10.352, 19.032], [0.118, 9.423, 18.74], [-8.91, 15.238, 19.022], [-4.872, 14.384, 19.119], [-9.852, 19.374, 18.694], [2.057, 7.445, 22.464], [2.969, 3.34, 22.464], [-2.96, 12.462, 22.464], [-2.048, 8.357, 22.464], [-7.977, 17.479, 22.464], [-7.065, 13.374, 22.464], [-12.082, 18.391, 22.464], [3.729, 5.773, 25.966], [-11.322, 20.824, 25.966], [-1.288, 10.79, 25.966], [-0.376, 6.685, 25.966], [-6.305, 15.807, 25.966], [-5.393, 11.702, 25.966], [-10.41, 16.719, 25.966]]}, "structure_relaxed_by_DFT": {"cell_angstrom": [[3.193, 3.193, 0.0], [-19.156, 15.963, 0.0], [0.0, 0.0, 31.466]], "elements": ["N", "N", "N", "N", "N", "N", "N", "N", "N", "N", "N", "Hf", "Hf", "Hf", "Hf", "Hf", "Hf", "Hf", "Hf", "Hf", "Hf", "Hf", "N", "N", "N", "N", "N", "N", "N", "N", "N", "N", "N", "Hf", "Hf", "Hf", "Hf", "Hf", "Hf", "Hf", "Hf", "Hf", "Hf", "Hf", "N", "N", "N", "N", "N", "N", "N", "N", "N", "N", "N", "Hf", "Hf", "Hf", "Hf", "Hf", "Hf", "Hf", "Hf", "Hf", "Hf", "Hf", "N", "N", "N", "N", "N", "N", "N", "N", "N", "N", "N", "Hf", "Hf", "Hf", "Hf", "Hf", "Hf", "Hf", "Hf", "Hf", "Hf", "Hf", "Sr", "Sr", "Sr", "Sr", "Sr", "Sr", "Sr", "Sr", "Sr", "Sr", "Sr", "Sr", "Sr", "Sr", "Sr", "Sr", "Sr", "Sr", "Sr", "Sr", "Sr", "Sr", "Sr", "Sr", "Sr", "Sr", "Sr", "Sr"], "positions_angstrom": [[-14.367, 17.559, 5.5], [-11.174, 14.366, 5.5], [-14.367, 14.366, 5.5], [-7.982, 11.174, 5.5], [-11.174, 11.174, 5.5], [-4.789, 7.981, 5.5], [-7.982, 7.981, 5.5], [-1.596, 4.788, 5.5], [-4.789, 4.788, 5.5], [-17.559, 17.559, 5.5], [-1.596, 1.596, 5.5], [-15.963, 15.963, 5.663], [-12.77, 12.77, 5.663], [-12.77, 15.963, 5.663], [-9.578, 9.578, 5.663], [-9.578, 12.77, 5.663], [-6.385, 6.385, 5.663], [-6.385, 9.578, 5.663], [-3.192, 3.192, 5.663], [-3.192, 6.385, 5.663], [-15.963, 19.155, 5.663], [0.0, 3.192, 5.663], [-15.963, 15.963, 7.816], [-12.77, 12.77, 7.816], [-12.77, 15.963, 7.816], [-9.578, 9.578, 7.816], [-9.578, 12.77, 7.816], [-6.385, 6.385, 7.816], [-6.385, 9.578, 7.816], [-3.193, 3.193, 7.816], [-3.193, 6.385, 7.816], [0.0, 0.0, 7.816], [0.0, 3.193, 7.816], [-14.367, 17.559, 7.816], [-11.174, 14.367, 7.816], [-14.367, 14.367, 7.816], [-7.982, 11.174, 7.816], [-11.174, 11.174, 7.816], [-4.789, 7.982, 7.816], [-7.982, 7.982, 7.816], [-1.596, 4.789, 7.816], [-4.789, 4.789, 7.816], [1.596, 1.596, 7.816], [-1.596, 1.596, 7.816], [-14.369, 17.56, 10.126], [-11.175, 14.368, 10.15], [-14.368, 14.368, 10.114], [-7.984, 11.178, 10.126], [-11.175, 11.176, 10.155], [-4.789, 7.981, 10.147], [-7.984, 7.984, 10.153], [-1.595, 4.787, 10.15], [-4.786, 4.786, 10.114], [1.595, 1.596, 10.122], [-1.596, 1.595, 10.154], [-15.966, 15.965, 10.079], [-12.768, 12.769, 10.09], [-12.763, 15.956, 10.035], [-9.579, 9.58, 10.045], [-9.586, 12.78, 10.09], [-6.392, 6.392, 10.087], [-6.382, 9.574, 10.088], [-3.182, 3.181, 10.088], [-3.192, 6.384, 10.04], [-0.01, 0.009, 10.038], [-0.002, 3.194, 10.089], [-15.966, 15.963, 12.394], [-12.8, 12.802, 12.366], [-12.772, 15.966, 12.254], [-9.582, 9.582, 12.271], [-9.568, 12.762, 12.375], [-6.365, 6.364, 12.366], [-6.405, 9.598, 12.37], [-3.204, 3.204, 12.372], [-3.191, 6.382, 12.265], [3.191, 3.191, 12.26], [0.026, 3.165, 12.368], [-14.367, 17.557, 12.318], [-11.184, 14.38, 12.366], [-14.384, 14.385, 12.288], [-7.986, 11.179, 12.302], [-11.177, 11.178, 12.375], [-4.784, 7.976, 12.362], [-7.985, 7.985, 12.374], [-1.598, 4.79, 12.364], [-4.785, 4.784, 12.283], [1.608, 1.583, 12.3], [-1.589, 1.587, 12.378], [3.553, 6.025, 15.336], [-12.784, 19.147, 15.258], [-2.907, 9.29, 15.247], [-0.205, 6.588, 15.26], [-6.199, 15.784, 15.314], [-6.637, 9.82, 15.307], [-9.964, 16.358, 15.272], [1.08, 5.253, 18.976], [-13.973, 20.294, 19.06], [-3.99, 10.316, 19.001], [0.132, 9.404, 18.705], [-8.9, 15.223, 19.0], [-4.851, 14.355, 19.07], [-9.825, 19.354, 18.698], [2.062, 7.449, 22.461], [2.974, 3.344, 22.461], [-2.955, 12.466, 22.461], [-2.042, 8.362, 22.461], [-7.972, 17.483, 22.461], [-7.06, 13.378, 22.461], [-12.076, 18.396, 22.461], [3.735, 5.777, 25.963], [-11.316, 20.828, 25.963], [-1.282, 10.794, 25.963], [-0.37, 6.689, 25.963], [-6.299, 15.811, 25.963], [-5.387, 11.706, 25.963], [-10.404, 16.723, 25.963]]}, "work_of_adhesion_is_capped": "The calculated work to part is larger than the metal's own work of cohesion, so the work of adhesion is the latter. The work to part is the interface's, and a margin of under about 0.1 J/m² doesn't settle which would break first.", "notes_on_the_results": {"warnings": ["The first layer's atoms have moved sideways against one another by 1.2 Å in rms, so that layer has turned or rearranged under the rest of the film, and the results are for that structure. In PET-MAD this placing takes 0.63 J/m² to part, against a median of 0.60 for all 16."]}, "run_times": ["search of a film's placings with PET-MAD (116 atoms): 106 s on 16 vCPUs (AMD EPYC).", "r²SCAN+rVV10 relaxation of a slab, 6 runs (28 to 116 atoms): 51 to 933 s each on 16 vCPUs (AMD EPYC, Intel Xeon)."]}